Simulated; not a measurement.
{"formula": "Cs3Cd2Br5Cl2", "space_group": "I4/mmm", "property": "orbital make-up of the electronic states", "method": {"name": "r²SCAN+rVV10, with Löwdin's projections of the states", "program": "our DFT code", "known_error": "In our tests on 61 crystals, our DFT code and VASP agreed within 0.05 eV on a centre and 1 point on a share nine times in ten, but another choice of orbitals often changes a share by 10 to 60% of itself, and typically moves a centre by 0.1 eV, or by 0.3 for an early metal's d and 0.7 for a metal's p."}, "notes": ["Our DFT code projects the states on free atoms' orbitals, made orthogonal by Löwdin's method, and our own script averages over energy, so counts and shares are approximate.", "A shell's centre is the mean energy of the middle 80% of its filled states, over all its element's atoms, and its marks are the means around their 10% and 90% points. Its count includes its share of the bonds, so a formally empty shell has one too.", "In our tests against measurement (in arXiv:1505.05245 and arXiv:2007.11150), r²SCAN put the d states of Zn and Cd 1.6 to 3.2 eV too high.", "Energies are from the valence-band top, and states are counted down to −17 eV. A shell may have gaps between its marks, so its centre is a mean and needn't be a level. Weight in a distant band can pull a mark far out, and the centre too.", "The shares of the highest filled and the lowest empty state are means over any states that are degenerate with them. Those within 0.3 eV can differ, since a flatter band nearby can outweigh that state.", "The empty d shell of Cs isn't projected on, so the other atoms' shares take in part of that weight.", "These states are calculated without spin–orbit coupling, which would split Br 4p and Cs 5p.", "The remaining notes are on the crystal's structure and ground state.", "The gap of a halide in r²SCAN+rVV10 is typically 25 to 35% too narrow, by our tests."], "caution": "Some of these results are doubtful; see the notes after them.", "structure": {"cell": {"a": 5.49, "c": 27.762}, "sites": [["Cs", "2a", 0, 0, 0], ["Cs", "4e", 0, 0, 0.1837], ["Cd", "4e", 0, 0, 0.3989], ["Br", "2b", 0, 0, 0.5], ["Br", "8g", 0, 0.5, 0.0957], ["Cl", "4e", 0, 0, 0.3064]], "relaxed_in": "r²SCAN+rVV10", "starting_structure": "a calculated one from the Alexandria database"}, "values": {"filled_shells": {"Cs 5p": {"electrons_per_atom": 6.0, "centre_eV": -6.55, "lower_mark_eV": -6.7, "upper_mark_eV": -6.3}, "Cd 4d": {"electrons_per_atom": 10.0, "centre_eV": -7.13, "lower_mark_eV": -7.4, "upper_mark_eV": -6.9}, "Br 4p": {"electrons_per_atom": 5.7, "centre_eV": -1.14, "lower_mark_eV": -3.1, "upper_mark_eV": -0.2}, "Cl 3p": {"electrons_per_atom": 5.7, "centre_eV": -1.32, "lower_mark_eV": -2.6, "upper_mark_eV": -0.7}}, "shares_within_0.3_eV_of_the_valence_band_top_percent": {"Br 4p": 90, "Cl 3p": 7, "Cd 4d": 2, "the rest": 1}, "shares_within_0.3_eV_of_the_conduction_band_bottom_percent": {"Cl 3p": 11, "Br 4p": 3, "the rest": 86}, "shares_of_the_highest_filled_state_percent": {"Br 4p": 93, "Cd 4d": 5, "Cl 3p": 1, "the rest": 1}, "shares_of_the_lowest_empty_state_percent": {"Cl 3p": 12, "the rest": 88}}, "ground_state": {"method": "r²SCAN+rVV10", "program": "our DFT code", "energy_above_hull_meV_per_atom": 31, "magnetic_order": "none"}, "notes_on_the_results": {"notes": ["The highest energy at which Cs 5p holds most of the states is −6.29 eV, and the next band begins 1.60 eV above that.", "The rest of the states lies in shells that aren't named, such as most elements' outer s, or in no orbital, as between the atoms. At the conduction-band bottom it is so large that the named shells are a poor description. Most metals' empty p shells aren't projected on, so their neighbours' counts and shares take in part of that weight."]}, "run_times": {"this_property": ["Our DFT code, r²SCAN+rVV10 single point with density of states (12 atoms, 5×5×5 k-mesh, 11×11×11 k-mesh for the density of states): 40 s on 16 vCPUs (Intel Xeon)."]}}